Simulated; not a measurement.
{"formula": "CoGaGe", "space_group": "F-43m", "property": "relaxed structure and formation energy", "method": {"name": "r²SCAN", "program": "dft", "known_error": "On alloys and other crystals with few anions or none in our tests, it missed measured formation enthalpies by 0.05 eV per atom and volumes by 1.5% on average. Its competing phases and elements may have used any of our builds. Put on one zero, their energies agreed within 0.13 meV per atom in nine of ten, but about one magnetic run in fifty ended in another state."}, "notes": ["A learned potential took the relaxation's first steps, and DFT finished it. No distortion of lower symmetry was looked for, except any that an order of spins or orbitals brings, so the crystal may be unstable against one.", "The hull is built from a list of measured and predicted phases of these elements, in the same method. Most of those were relaxed by a learned potential and then loosely by DFT, which in a few left the potential's cell as it was.", "In our tests the cohesive energies of 22 transition metals missed by 0.4 eV per atom on average, and a compound carries its elements' errors in proportion.", "The states at the Fermi level are averaged over about 0.1 eV.", "The formation energy is relative to ferromagnetic fcc Co (lower in r²SCAN than its usual form), α-Ga and diamond Ge.", "r²SCAN puts the magnetic metals Cr, Fe and Co too low in energy beside many of their compounds, so one that has been made can seem unstable, most of all where that element is among its competing phases. In our tests, the formation energies of CoSb, Co₂P, Zr₂Co, HfCo₂, FeGe, FeSi and Cr₃Si lay about 0.1 to 0.2 eV per atom above measured ones, but those of Pt's alloys with Cr or Fe (CrPt₃, FePt, FePt₃ and Fe₃Pt) lay about as far below."], "values": {"formation_energy_eV_per_atom": -0.059, "energy_above_hull_meV_per_atom": 77, "cohesive_energy_eV_per_atom": 3.87, "band_gap_eV": 0.0, "states_at_fermi_level_per_eV_per_atom": 0.61, "unenhanced_sommerfeld_coefficient_mJ_per_K2_per_mol_of_atoms": 1.45, "density_g_per_cm3": 7.67, "volume_Å3_per_atom": 14.52, "magnetic_order": "none", "dimensions_of_bonding": 3, "is_polar": false, "nearest_neighbours_Å": {"Co–Ga": 2.42, "Co–Ge": 2.42}, "neighbours": {"Co": "4 Ge at 2.42 Å and 4 Ga at 2.42 Å", "Ga": "4 Co at 2.42 Å and 6 Ge at 2.79 Å", "Ge": "4 Co at 2.42 Å and 6 Ga at 2.79 Å"}, "shortest_distances_of_other_pairs_Å": {"Co–Co": 3.95, "Ga–Ga": 3.95, "Ge–Ge": 3.95}, "lowest_mixture_of_other_formulas": [{"formula": "CoGa2", "space_group": "P4/mmm", "share_of_atoms": 0.5, "formation_energy_eV_per_atom": -0.204, "structure_is_by_analogy": true}, {"formula": "CoGe", "space_group": "Pnma", "share_of_atoms": 0.333, "formation_energy_eV_per_atom": -0.104, "structure_is_by_analogy": true}, {"formula": "Ge", "share_of_atoms": 0.167}], "energy_above_that_mixture_meV_per_atom": 77}, "structure": {"cell": {"a": 5.586}, "sites": [["Co", "4a", 0, 0, 0], ["Ga", "4c", 0.25, 0.25, 0.25], ["Ge", "4d", 0.75, 0.75, 0.75]], "relaxed_in": "r²SCAN", "before_relaxation": {"source": "a calculated one from the Alexandria database", "space_group": "F-43m", "cell": {"a": 5.654}, "sites": [["Co", "4a", 0, 0, 0], ["Ga", "4c", 0.25, 0.25, 0.25], ["Ge", "4d", 0.75, 0.75, 0.75]]}}, "notes_on_the_results": {"notes": ["Another structure of this formula, one built by analogy with a form of NaCoGe, in space group P4/nmm, lies 77 meV per atom below the crystal. That structure has a formation energy of −0.136 eV per atom and 14.2 Å³ per atom, and is listed with 6 atoms in its primitive cell. On its own mesh of k-points, that structure's gap is zero in r²SCAN.", "No lower state came from starting with parallel or opposed spins."]}, "run_times": {"relaxation_and_ground_state": ["The learned potential PET-OMat, first guess at the structure, which DFT may not use (3 atoms): 10 s on 4 vCPUs (AMD EPYC).", "r²SCAN single point, 8 runs: from 5 s (3 atoms, 9×9×9 k-mesh, light settings) to 16 s (6 atoms, 512 k-points, spin-polarised, light settings) on 4 vCPUs (AMD EPYC), summing to 68 s.", "r²SCAN relaxation, 2 runs (3 atoms): 7 s (1,024 k-points, 5 steps) and 14 s (17×17×17 k-mesh, 4 steps) on 4 vCPUs (AMD EPYC).", "r²SCAN single point with band energies (3 atoms, 1,024 k-points, bands at 177 k-points): 8 s on 4 vCPUs (AMD EPYC).", "Together these used 7.1 vCPU-minutes."]}}